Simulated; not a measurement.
{"formula": "RuIr3O8", "space_group": "Immm", "property": "a calculation that gave no result", "of": {"calculation": "a search for hops corrected by DFT", "settings": {"ion": "O", "by": "interstitial", "directions": 1}}, "method": {"name": "a search for hops corrected by DFT, for the crystal as relaxed in r²SCAN", "program": "UPET 0.3.1, and the DFT code"}, "notes": ["Those differ slightly, which adds to the error of any difference between the runs, and can by itself fail a check.", "The remaining notes are on the crystal's structure and ground state.", "Without a U, r²SCAN can turn an insulating oxide or halide with moments into a metal.", "The magnetic orders were compared without spin–orbit coupling, which is strong on Ru, and can change which is lowest.", "r²SCAN can give a metal moments that are too large, or that the real one lacks, and can choose the wrong order."], "structure": {"cell": {"a": 6.301, "b": 6.342, "c": 6.346}, "sites": [["Ru", "2a", 0, 0, 0], ["Ir", "2b", 0, 0.5, 0.5], ["Ir", "4f", 0.2509, 0.5, 0], ["O", "4i", 0, 0, 0.3077], ["O", "4j", 0.5, 0, 0.3081], ["O", "8n", 0.2493, 0.1918, 0]], "relaxed_in": "r²SCAN", "starting_structure": "an ordered model of a disordered alloy, made by putting other elements into a structure from the Materials Project or the Crystallography Open Database and relaxing it with the learned potential PET-OMat"}, "ground_state": {"method": "r²SCAN", "program": "dft", "energy_above_hull_meV_per_atom": 0, "magnetic_order": "ferromagnetic"}, "notes_on_the_results": {"notes": ["No barrier is given for interstitial O, since DFT didn't settle the saddle in 10 steps from the learned potential's structure. The search ran in the learned potential PET-OMat, in a supercell of 48 atoms that repeats every 8.9 Å, with the crystal's lattice held. The interstitial is neutral, since the crystal is a metal. As the potential relaxes it in this supercell, without DFT, the interstitial can rest in several forms. Form A is at (0.11, 0.25, 0.17), with 1 Ru at 1.92 Å and 1 Ir at 2.04 Å. Form B, which is 0.21 eV higher, is at (0.07, 0.09, 0.28), with 1 Ir at 1.94 Å, 1 Ru at 2.05 Å and 1 O at 1.43 Å. Form C, which is 0.39 eV higher, is at (0.23, 0.27, 0.12), with 1 Ir at 1.87 Å and 1 O at 1.43 Å. Form D, which is 0.54 eV higher, is at (0.50, 0.13, 0.23), with 1 Ir at 1.86 Å and 1 O at 1.43 Å. In r²SCAN, form B is the lowest, and form A is 0.21 eV higher. Energies are counted from the interstitial's lowest form, and the potential's values, in the same supercell, are in brackets. Those, and the lengths of the hops, come from structures that the potential relaxed and DFT didn't. The interstitial's hops calculated in r²SCAN are one from form A to form A, of 1.39 Å along a, with its saddle at 0.47 eV (0.38); one from form A to form A, in which 2 atoms move together, by 1.94 and 1.94 Å, at 0.53 eV (0.38); one from form B to form A, in which 2 atoms move together, by 2.26 and 1.43 Å, at 0.72 eV (0.50); one from form A to form A, in which 2 atoms move together, by 1.74 and 1.74 Å, at 0.73 eV (0.56). DFT's steps broke off before they had settled the saddle at 0.53 eV, so that energy is only the last step's, and is no result. The potential's own energies, on structures that it relaxed and DFT didn't, give 0.56 eV in this supercell. Taken as they stand, DFT's give a path along b at 0.73 eV. That figure comes from a run that broke down, so it is no result. In the supercell the potential has 0.56 eV for the saddle that limits its own easiest path, and on the same structures, with no atom moved, a second potential, MACE-MPA-0, has 0.25 eV."]}, "run_times": {"this_calculation": ["The learned potential PET-OMat, relaxations and nudged elastic bands for an interstitial's hops (49 atoms, at least 10 paths, minima and saddles relaxed again with 289 atoms): 24 min on 16 vCPUs (Intel Xeon).", "The learned potential PET-OMat, finite-difference Hessian to precondition DFT's steps, 6 runs (49 atoms): 27 to 32 s each on 4 vCPUs (AMD EPYC), summing to 2.9 min.", "r²SCAN single point, 32 runs (49 atoms, 5×5×5 k-mesh, spin-polarised): 2.3 to 7.4 min each on 16 vCPUs (AMD EPYC), summing to 2.6 h.", "r²SCAN single point, with its SCF unconverged, 3 runs (49 atoms, 5×5×5 k-mesh, spin-polarised): 18 to 26 min each on 16 vCPUs (AMD EPYC), summing to 63 min.", "r²SCAN single point, 3 runs (49 atoms, 5×5×5 k-mesh, spin-polarised): 23 to 33 min each on 32 vCPUs (Intel Xeon), summing to 82 min.", "r²SCAN single point (49 atoms, 5×5×5 k-mesh, spin-polarised): 7.1 min on 16 vCPUs (AMD EPYC).", "Together these used 111 vCPU-hours."]}}